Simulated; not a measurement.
{"formula": "Lu2O2(O2)", "space_group": "C2/m", "property": "point defect", "of": {"defect": "O vacancy", "site": ["O", "4i", 0.4042, 0, 0.5478]}, "method": {"name": "DD-RSH-CAM supercell at one k-point, with the atoms held where r²SCAN left them after a search in PBEsol, and corrected for its size", "program": "VASP 6.6.1, with our DFT code for the band gap and the permittivities, and pydefect 0.10.1 for the correction", "known_error": "Seven anion vacancies' levels were 0.2 eV from measured ones on average."}, "notes": ["Each charge's spin was chosen at a k-point that splits degenerate levels, and in PBEsol unless another came close there, so a higher one may be the true one.", "The remaining notes are on the crystal's structure and ground state.", "The gap in r²SCAN is typically 20 to 30% too narrow, by our tests."], "caution": "Some of these results are doubtful; see the notes after them.", "structure": {"cell": {"a": 6.762, "b": 3.577, "c": 6.035, "beta": 95.77}, "sites": [["Lu", "4i", 0.1795, 0, 0.2278], ["O", "4i", 0.1454, 0, 0.8535], ["O", "4i", 0.4042, 0, 0.5478]], "relaxed_in": "r²SCAN", "starting_structure": "a calculated one from the Alexandria database"}, "values": {"host_band_gap_eV": 7.54, "stable_charges": [0, -1, -2, -3, -4], "transition_levels": [{"charges": "0/-1", "above_valence_band_eV": 4.06, "below_conduction_band_eV": 3.48}, {"charges": "-1/-2", "above_valence_band_eV": 4.36, "below_conduction_band_eV": 3.17}, {"charges": "-2/-3", "above_valence_band_eV": 4.48, "below_conduction_band_eV": 3.06}, {"charges": "-3/-4", "above_valence_band_eV": 4.81, "below_conduction_band_eV": 2.73}]}, "ground_state": {"method": "r²SCAN", "program": "our DFT code", "energy_above_hull_meV_per_atom": 25, "magnetic_order": "none"}, "notes_on_the_results": {"notes": ["Charges from +2 to −4 were calculated, in a supercell of 72 atoms whose images lie 9.5 Å apart. There, at one mean-value k-point, away from Γ, VASP relaxed 14 defect structures with PBEsol, and then, with r²SCAN, the best at each charge that the defect held. A relaxation stops, often at its first step in the second functional, once it is predicted to gain under 4 meV more in the first or 8 meV in the second, and that gain is counted. One that runs out of steps may have up to 50 meV left. The size correction (after Kumagai and Oba) uses a static permittivity of 10.1 to 11.4 by axis. Of two sites it is on the one that is lowest at a charge of 0, by 0.00 eV in PBEsol. Its other charges were started only there, and on another site its levels may differ.", "VASP then ran DD-RSH-CAM on five of the defect's structures and on the perfect cell, with the atoms held. Those are the states that were stable in r²SCAN or might become so, and the hybrid hasn't tested any other charge. The valence-band top is the perfect cell's highest level, moved by r²SCAN's step from its k-point to the true top, and the gap of 7.5 eV is DD-RSH-CAM's by our DFT code. DD-RSH-CAM's share of exact exchange falls from 100% at short range to 25% at long range, which is the inverse of the crystal's electronic permittivity, and is half way between at 0.3 Å.", "As the Fermi level rises through the gap, the defect's charge goes from 0 to −1, then −2, then −3, then −4. (0/−1) lies 4.06 eV above the valence-band top and 3.48 eV below the conduction-band bottom. (−1/−2) lies 4.36 eV above the valence-band top and 3.17 eV below the conduction-band bottom. (−2/−3) lies 4.48 eV above the valence-band top and 3.06 eV below the conduction-band bottom. (−3/−4) lies 4.81 eV above the valence-band top and 2.73 eV below the conduction-band bottom. No positive state was found to be stable in the gap.", "Counting from the valence-band top, the study from r²SCAN's energies, in HSE06's gap of 5.9 eV, has (0/−1) at 2.77 eV; (−1/−2) at 3.08 eV; (−2/−3) at 3.35 eV; (−3/−4) at 3.67 eV. That puts (0/−1) 3.16 eV, (−1/−2) 2.85 eV, (−2/−3) 2.58 eV and (−3/−4) 2.26 eV below HSE06's conduction-band bottom.", "At a charge of 0, its nearest O (at first 1.47 Å away) moves about 0.3 Å inwards. At a charge of −1, with one unpaired electron and 88% of the atoms' spin on two O, its nearest O (at first 1.47 Å away) moves about 0.25 Å inwards. At a charge of −2, with two unpaired electrons and 88% of the atoms' spin on four O, its nearest O (at first 1.47 Å away) moves about 0.2 Å inwards. At a charge of −3, with one unpaired electron and 88% of the atoms' spin on two O, its nearest O (at first 1.47 Å away) moves about 0.1 Å inwards. At a charge of −4, its nearest O (at first 1.47 Å away) moves about 0.05 Å inwards.", "At a charge of −4, DD-RSH-CAM leaves a force of 1.4 eV/Å, net of any in the perfect cell, on an atom, so that state might gain up to some tenths of an eV by relaxing.", "The charge −2 is stable by only 0.06 eV, which is within this method's error, so it may not be stable at all. In the study in r²SCAN, the last electron at a charge of −3 and −4 is bound hardly more deeply, if at all, than one that traps itself in the perfect crystal, which gains 2.67 eV with its self-interaction avoided. So it may belong or pass to the host, and those charges may not be stable. In our tests on nine oxides of Zn, Cd or main-group metals, DD-RSH-CAM's gap was always wider than the measured one, by 0.7 eV on average. So this gap may be too wide, and levels may lie nearer one edge or both than is given."]}, "run_times": {"this_property": ["Our DFT code, r²SCAN DFPT permittivity and Born charges with their ground state (6 atoms, 128 k-points, further k-points of its own for the field's response): 15 s on 4 vCPUs (AMD EPYC).", "Our DFT code, RPA@r²SCAN dielectric matrix at one q-point with its ground state (6 atoms, 9 k-points, 652 empty bands, 150 eV screening cutoff): 6 s on 4 vCPUs (AMD EPYC).", "Our DFT code, DD-RSH-CAM single point (6 atoms, 81 k-points): 20 s on 16 vCPUs (AMD EPYC).", "Our DFT code, DD-RSH-CAM's screened stand-in single point with band energies, 2 runs (6 atoms, 81 k-points): 13 s (bands at 1 k-point) and 52 s (bands at 8 k-points) on 16 vCPUs.", "Our DFT code, r²SCAN single point (6 atoms, 128 k-points): 6 s on 4 vCPUs (AMD EPYC).", "Our DFT code, HSE06 single point with band energies (6 atoms, 81 k-points, bands at 8 k-points): 38 s on 16 vCPUs (Intel Xeon).", "Our DFT code, r²SCAN single point with band energies (6 atoms, 256 k-points, bands at 4 k-points): 7 s on 4 vCPUs (Intel Xeon Platinum 8488C).", "Our DFT code, r²SCAN DFPT Γ-point phonons, permittivity and Born charges with their ground state (6 atoms, 128 k-points, further k-points of its own for the field's response): 11 s on 16 vCPUs (AMD EPYC).", "pydefect, finite-size charge corrections, 20 runs: 2 to 3 s each on 4 vCPUs (Intel Xeon), summing to 43 s.", "Its runs, timed or not, include those on the perfect crystal, and the semilocal search for the defect's structures."]}}